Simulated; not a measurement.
{"formula": "Ca2FeN2", "space_group": "C2/m", "property": "magnetocrystalline anisotropy and orbital moments", "method": {"name": "r²SCAN with spin–orbit coupling, by second variation with a local stand-in for r²SCAN's exchange–correlation kernel in the spins' response", "program": "dft", "known_error": "On insulators with first-row d³ or high-spin d⁵ ions in our tests, it missed the measured anisotropy by up to 0.35 meV per magnetic atom."}, "notes": ["Orbital moments are means over a site's atoms, within atomic spheres, in second variation, and positive where parallel to the atom's spin.", "The finest k-mesh has 432 points, with 172 empty bands and a smearing of 0.05 eV.", "The anisotropy is for 0 K, and includes the dipolar energy. We haven't tested the orbital moments against measurements.", "An element's sites are numbered as they come in the structure.", "The remaining notes are on the crystal's structure and ground state.", "r²SCAN can choose the wrong magnetic order, or give one to a crystal that really has none."], "caution": "The crystal's structure or ground state is in some doubt; see the notes after the results.", "values": {"anisotropy_constant_MJ_per_m3": 0.38, "anisotropy_energy_meV_per_magnetic_atom": 0.19, "easy_axis": "[4 0 −3]", "hard_axis": "b", "direction_is_clear_of_the_known_error": false, "orbital_moments_μB": {"spins along [4 0 −3]": {"Fe": 0.027, "N2": -0.002}, "spins along [102]": {"Fe": 0.036, "N2": 0.003}}}, "structure": {"cell": {"a": 10.836, "b": 4.957, "c": 6.777, "beta": 121.01}, "sites": [["Ca", "4i", 0.0392, 0, 0.2652], ["Ca", "4i", 0.3222, 0, 0.9069], ["Fe", "4i", 0.3706, 0, 0.376], ["N", "4i", 0.1876, 0, 0.1117], ["N", "4i", 0.4797, 0, 0.6981]], "relaxed_in": "r²SCAN", "starting_structure": "a calculated one from the Materials Project"}, "ground_state": {"method": "r²SCAN", "program": "dft", "energy_above_hull_meV_per_atom": 0, "magnetic_order": "antiferromagnetic"}, "notes_on_the_results": {"notes": ["In the calculated order, spins are opposed in all of the Fe–Fe pairs at 2.42 Å. The real crystal's pattern can be another.", "Spin–orbit coupling is added to the collinear state by second variation. In r²SCAN the spin moments within atomic spheres are Fe ±2.59, N1 ±0.12 μB. Without spin–orbit coupling, and on a rough k-mesh, the gap is about 0.7 eV.", "The easiest direction comes out as [4 0 −3]. Spins along [102] cost 0.185 meV per magnetic atom more, and along b, the hardest, 0.297. The barrier between the first two is K = 0.380 MJ/m³. In our tests on insulators semilocal functionals have missed by as much as this K, so which direction is easiest is in some doubt.", "In meV per magnetic atom, the energy along [102] less that along [4 0 −3] is made of +0.175 from spin–orbit coupling in second variation and +0.010 from the dipolar fields of every atom's moment, an anion's too (without a sample's shape). Half the change in each element's spin–orbit energy is Ca −0.002, Fe +0.175, N +0.003. That splits what two elements cause together equally between them, and would add up to the first part if second order were exact.", "The remaining notes are on the crystal's structure and ground state.", "Without a U, the gap in r²SCAN of a compound with moments on an open d shell can be several times too narrow."]}, "run_times": {"this_property": ["r²SCAN single point with force-theorem magnetic anisotropy, 2 runs (20 atoms, 54 k-points, spin-polarised): 84 s (432-point k-mesh for the non-self-consistent bands) and 87 s on 16 vCPUs.", "pymatgen, Ewald sums of magnetic dipoles: 1 s on 4 vCPUs (Intel Xeon).", "Together these used 46 vCPU-minutes."]}}